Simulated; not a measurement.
{"formula": "Rb2KHoF6", "space_group": "P2_1/c", "property": "pair of antisites", "of": {"defect": "K and Rb on each other's sites", "charge": 0}, "method": {"name": "r²SCAN supercell, relaxed in a fixed cell", "program": "our DFT code", "known_error": "It wasn't checked against measurement; in our tests larger cells changed it by up to 0.52 eV, and may change it by more where the two atoms aren't neighbours or leave their sites."}, "notes": ["Two nearby atoms of unlike elements, from among Ho, K and Rb, were exchanged in a supercell of 80 atoms that repeats every 12.9 Å, and all atoms were relaxed in the fixed cell.", "Only the neutral defect was calculated, though in a crystal with a gap a charged one may cost less.", "The remaining notes are on the crystal's structure and ground state.", "Ho is calculated as trivalent, with its 4f electrons held in the core, so their moment and levels are left out. Its PAW file is pslibrary's, regenerated with an added f projector that was set by agreement with VASP.", "The gap in r²SCAN is usually too narrow, but the 4f levels that are left out, above all Pr's and Tb's, can really lie inside a wide gap, and make the real one narrower still."], "structure": {"cell": {"a": 6.458, "b": 6.621, "c": 11.185, "beta": 124.97}, "sites": [["Rb", "4e", 0.2357, 0.0447, 0.7485], ["K", "2a", 0, 0, 0], ["Ho", "2d", 0.5, 0, 0.5], ["F", "4e", 0.1911, 0.1859, 0.4591], ["F", "4e", 0.2656, 0.7356, 0.4471], ["F", "4e", 0.3628, 0.0358, 0.2743]], "relaxed_in": "r²SCAN", "starting_structure": "a calculated one from the Open Quantum Materials Database"}, "values": {"energy_to_exchange_two_nearby_atoms_eV": 0.24}, "ground_state": {"method": "r²SCAN", "program": "our DFT code", "energy_above_hull_meV_per_atom": 0, "magnetic_order_without_4f_moments": "none"}, "notes_on_the_results": {"notes": ["The cheapest pair is K–Rb (4.06 Å), whose exchange takes 0.24 eV.", "The mean distance to the atoms that were nearest to each site goes from 2.60 to 2.70 Å with Rb on K's site (6 F) and from 2.91 to 2.77 Å with K on Rb's site (6 F, which end at 2.65 to 3.02 Å).", "The crystal's gap in r²SCAN is 7.33 eV, and the swap leaves no level deep in it, and no free electrons or holes.", "One Rb lies 7.4 Å away, about as far as the supercell reaches, yet its bond to one F, which is 4.7 Å from the defect, goes from 3.22 to 3.40 Å. So the distortion may be that of the defect and its copies together, and a lone one's may differ. A learned potential (PET-OMat) gave DFT its first guesses, and found no other low minimum by pushing the atoms around this pair, leaving aside any in which it goes back. Also relaxed: K–Rb (4.27 Å), 0.01 eV higher; K–Rb (3.90 Å), 0.01 eV higher; K–Rb (3.78 Å), 0.02 eV higher. Further pairs were relaxed only with that potential, which puts Ho–Rb (3.80 Å), Ho–Rb (3.90 Å), Ho–Rb (4.02 Å) and 3 more higher, though it can misrank them."]}, "run_times": {"this_property": ["The learned potential PET-OMat, relaxations of a supercell with an antisite pair (80 atoms, 10 defect positions): 2.2 min on 16 vCPUs (AMD EPYC).", "Our DFT code, r²SCAN relaxation in a fixed cell, 5 runs (80 atoms, 4 k-points): from 23 s (4 steps) to 33 s (5 steps) on 16 vCPUs (AMD EPYC), summing to 2.5 min.", "Our DFT code, r²SCAN single point, 12 runs (80 atoms): from 29 s (4 k-points, spin-polarised) to 48 s (12 k-points) on 16 vCPUs (AMD EPYC), summing to 7.0 min.", "Our DFT code, r²SCAN single point, 2 runs (20 atoms): 14 s (16 k-points) and 22 s (48 k-points) on 4 vCPUs (AMD EPYC).", "Together these used 3.2 vCPU-hours.", "Its runs, timed or not, include those on the perfect crystal."]}}